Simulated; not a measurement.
{"material": "amorphous Zr₂Al₂O₇", "defect": "Si in place of O", "method": "These results are calculated by density functional theory, in the hybrid HSE06 unless a key names another functional. The film is modelled by 6 periodic cells, with no surface, which were chosen from 8 for a low energy and a wide gap. First the learned potential PET-MAD-S 1.6 quenched them from the melt at about 60 K/ps, with springs to keep hot anions from pairing. r²SCAN then aged each by keeping whichever of over 100 local disturbances lowered it, and r²SCAN+rVV10 relaxed it to zero stress. Plain r²SCAN then relaxed its atoms once more. Each site is a random O atom of a cell. The film only relaxes about the defect, and isn't melted or annealed with it, so an impurity that was there during growth may be bonded otherwise. Our plane-wave PAW DFT code relaxed each charge at fixed volume and spin, first in r²SCAN (500 eV) from distorted starts and from the neighbouring charges' structures, and then in HSE06 (450 eV) from the best of those, at Γ. Spin–orbit coupling and zero-point motion are left out. Charged cells have Kumagai and Oba's correction, and vertical levels that of Gake et al., both in our own code, with the film's dielectric constants from perturbation theory in r²SCAN, at Γ in one to three of its cells.", "known_error": "In our tests, mostly on vacancies, H and main-group guests in oxides and nitrides, a site's thermodynamic level in HSE06 moved by 0.05 eV in VASP at the same structures (root mean square), by 0.2 in a cell four times as large, and by 0.2 with 60% more starts, which moved a mean of six sites by 0.1. Most hardly moved, and a few by 1 eV or more. Those starts moved HSE06's vertical levels by 0.4 eV, and formation energies in both HSE06 and r²SCAN by 0.2, apart from two sites in Si₃N₄. Where we compared them, HSE06's gaps of such cells lay from about 1.5 eV under measured ones (SiO₂ and AlN) to about 1 over (Nb₂O₅), so whether a level near an edge is in a real film's gap isn't settled.", "check_against_measurements": "In HSE06, eleven vertical levels in amorphous oxides were 0.9 eV from measured absorption, photoemission and detrapping energies (root mean square), which misses our bar of 0.6, though an absorption also has the attraction that these leave out. The error in a change was 1.2 eV, against 2.1 for predicting none. HSE06's thermodynamic levels in two silicate glasses failed against redox potentials in melts: under 80% of pairs were in order, and changes were worse than predicting none. A melt compensates each charge and these cells don't, and the errors follow the defect's charge, by about 1 eV for each unit.", "definitions": "A level is the Fermi level at which two relaxed charges are equal in energy, whatever barrier lies between them. A vertical level keeps the atoms of its first charge, and has no attraction between electron and hole. Each method's edges are its own highest filled and lowest empty levels of the same cell with nothing added. They can be tail states, and they and the film's own traps can lie on the miscoordinated atoms that a fast quench leaves. U is the level at which a charge gains an electron less that at which it loses one. It is given only at sites where every carrier is on or beside the defect, so its mean needn't be the difference of the mean levels. A carrier counts as spread if under about half of it lies in a sphere of 15 atoms' volume. So small a cell can't hold a shallow, hydrogen-like state. A state with no unpaired electron is spin-restricted. Each method has its own state of each charge, which is the lowest that it found, except that one with a spread carrier has to be 0.7 eV lower to count, and one with a carrier trapped elsewhere 0.5 eV. Charges that weren't tried can be lower, as the film itself can trap further carriers. A bond is any contact within 0.45 Å of the covalent radii's sum that no third atom bridges at over 80°. Formation energies have the Fermi level at the method's own valence edge, and exchange atoms with Si and O₂ molecules. They leave out what the glass itself gained, where undoing the defect shows a gain. An atom's spin or share is that in its Voronoi cell.", "charges_tried": ["+2", "+1", "0", "−1", "−2"], "site": "3 of 6", "place_angstrom": [1.14, 8.31, 8.6], "bonds_of_the_O_that_was_there_in_r2scan": "Al at 1.76, Al at 1.90, Al at 1.93, Zr at 2.54 Å", "the_host_cells_atoms_by_number_of_bonds_in_r2scan": {"Al": {"4": 6, "5": 11, "6": 3}, "O": {"2": 1, "3": 41, "4": 27, "5": 1}, "Zr": {"6": 5, "7": 9, "8": 6}}, "structure_before_relaxing_made_from_the_r2scan_host": {"lattice_angstrom": [[10.714, -0.112, -0.117], [-0.111, 10.955, 0.181], [-0.117, 0.184, 10.579]], "positions_angstrom": {"Al1": [8.22, 5.97, 4.53], "Al2": [-0.12, 9.54, 8.45], "Al3": [1.67, 11.92, 8.99], "Al4": [3.03, 5.37, 9.95], "Al5": [2.36, 6.04, 5.57], "Al6": [3.88, 1.42, 3.73], "Al7": [2.24, 8.37, 7.06], "Al8": [3.09, 9.42, 4.25], "Al9": [5.32, 5.04, 1.35], "Al10": [0.44, 10.5, 5.94], "Al11": [8.19, 6.18, 1.5], "Al12": [6.21, 10.92, 4.42], "Al13": [10.07, 7.25, 6.2], "Al14": [9.05, 4.87, 7.51], "Al15": [2.43, 8.72, 9.98], "Al16": [0.48, 9.7, 2.77], "Al17": [6.4, 0.67, 9.99], "Al18": [9.58, 0.92, 4.0], "Al19": [8.04, 8.99, 10.18], "Al20": [10.27, 1.46, 7.39], "O21": [3.46, 7.43, 6.14], "O22": [1.35, 4.75, 6.34], "O23": [5.18, 2.95, 7.46], "O24": [4.55, 4.38, 10.53], "O25": [7.58, 3.0, 1.59], "O26": [10.49, 10.19, 4.18], "O27": [0.03, 1.33, 9.42], "O28": [7.52, 8.66, 8.51], "O29": [3.18, 10.85, 3.2], "O30": [9.52, 5.05, 0.88], "O31": [9.71, 9.64, 9.77], "O32": [1.08, 7.31, 6.11], "O33": [3.54, 7.08, 9.63], "O34": [7.69, 10.77, 10.78], "O35": [8.66, 0.64, 7.5], "O36": [5.28, 4.23, 2.88], "O37": [8.04, 10.95, 4.48], "O38": [4.25, 8.09, 3.63], "O39": [9.62, 4.55, 9.16], "O40": [3.62, 9.01, 1.01], "O41": [9.45, 2.41, 0.06], "O42": [1.24, 5.3, 9.75], "O43": [9.86, 9.13, 6.68], "O44": [9.32, 5.28, 5.77], "O45": [4.66, 10.03, 5.07], "O46": [3.22, 2.28, 2.34], "O47": [9.79, 1.19, 2.27], "O48": [10.56, 1.17, 5.52], "O49": [6.85, 3.41, 5.56], "O50": [5.54, 9.14, 7.09], "O51": [0.85, 3.25, 1.36], "O52": [8.86, 7.26, 0.18], "O53": [2.43, 5.87, 3.78], "O54": [8.99, 2.66, 4.07], "O55": [9.31, 3.02, 7.04], "O56": [4.94, 0.8, 0.14], "O57": [1.74, 8.62, 3.27], "O58": [7.41, 7.53, 2.46], "O59": [2.77, 5.2, 1.28], "O60": [2.07, 10.51, 10.01], "O61": [8.18, 5.06, 3.06], "O62": [6.55, 6.13, 5.12], "O63": [6.73, 2.38, 9.48], "O64": [6.9, 5.35, 0.56], "O65": [1.11, 2.54, 7.71], "O66": [3.78, 1.5, 5.49], "O67": [9.22, 7.45, 4.58], "O68": [6.28, -2.27, 10.36], "O69": [6.42, 0.61, 5.99], "O70": [7.17, 8.8, 5.33], "O71": [0.19, 4.42, 3.54], "O72": [3.35, 1.3, 7.99], "O73": [9.58, 9.36, 1.94], "O74": [1.88, 2.93, 4.71], "O75": [3.47, 9.21, 8.28], "O76": [1.38, 7.54, 0.54], "O77": [9.65, 6.64, 7.86], "O78": [4.77, 6.65, 1.66], "O79": [1.06, -0.05, 1.41], "O80": [2.39, 2.13, 10.19], "O81": [5.61, 6.62, 7.51], "O82": [6.43, 9.87, 2.97], "O83": [0.66, 10.96, 7.73], "O84": [7.36, 4.45, 8.02], "O85": [3.86, 4.81, 5.86], "O86": [3.2, 4.16, 8.53], "O87": [5.94, 11.2, 8.5], "O88": [2.13, 9.81, 5.86], "O89": [5.67, 1.46, 3.52], "Zr90": [3.04, 0.32, 0.98], "Zr91": [10.71, 3.5, 5.26], "Zr92": [9.77, 0.45, 11.0], "Zr93": [5.72, 4.83, 6.61], "Zr94": [4.5, 0.0, 6.83], "Zr95": [7.2, 2.18, 7.24], "Zr96": [2.76, 7.1, 2.16], "Zr97": [7.54, 9.91, 7.02], "Zr98": [5.23, 8.06, 8.8], "Zr99": [9.63, 3.32, 2.13], "Zr100": [2.14, 3.94, 2.8], "Zr101": [8.36, 9.04, 3.54], "Zr102": [10.45, 6.58, 9.86], "Zr103": [5.53, 8.5, 1.83], "Zr104": [5.37, 7.84, 5.46], "Zr105": [7.83, 4.01, 10.19], "Zr106": [4.36, 2.7, 9.4], "Zr107": [0.49, 3.38, 9.95], "Zr108": [6.79, 3.18, 3.46], "Zr109": [2.87, 3.12, 6.61], "Si110": [1.14, 8.31, 8.6]}}, "gap_in_hse06_ev": 5.06, "gap_in_r2scan_ev": 3.94, "levels": [{"charges": "+2/+1", "above_valence_edge_in_hse06_ev": 3.72, "below_conduction_edge_in_hse06_ev": 1.34, "above_valence_edge_in_r2scan_ev": 2.92, "notes_on_hse06": ["Here a carrier lies mainly on the film's atoms beyond the defect's first neighbours at charge +1, in a trap that the film has anyway or that the defect made."]}, {"charges": "+1/0", "above_valence_edge_in_hse06_ev": 3.7, "below_conduction_edge_in_hse06_ev": 1.36, "above_valence_edge_in_r2scan_ev": 3.17, "notes_on_hse06": ["Here a carrier lies mainly on the film's atoms beyond the defect's first neighbours at charge +1, in a trap that the film has anyway or that the defect made."]}, {"charges": "0/−1", "above_valence_edge_in_hse06_ev": 4.38, "below_conduction_edge_in_hse06_ev": 0.68, "above_valence_edge_in_r2scan_ev": 3.53}, {"charges": "−1/−2", "above_valence_edge_in_hse06_ev": 3.13, "below_conduction_edge_in_hse06_ev": 1.93, "above_valence_edge_in_r2scan_ev": 2.39}, {"charges": "+2/0", "above_valence_edge_in_hse06_ev": 3.71, "below_conduction_edge_in_hse06_ev": 1.35, "above_valence_edge_in_r2scan_ev": 3.05}, {"charges": "0/−2", "above_valence_edge_in_hse06_ev": 3.75, "below_conduction_edge_in_hse06_ev": 1.31, "above_valence_edge_in_r2scan_ev": 2.96}], "vertical_levels": [{"from_charge": "+2", "to_charge": "+1", "above_valence_edge_in_hse06_ev": 4.66, "below_conduction_edge_in_hse06_ev": 0.4}, {"from_charge": "0", "to_charge": "+1", "above_valence_edge_in_hse06_ev": 1.16, "below_conduction_edge_in_hse06_ev": 3.91}, {"from_charge": "−1", "to_charge": "0", "above_valence_edge_in_hse06_ev": 1.53, "below_conduction_edge_in_hse06_ev": 3.53}, {"from_charge": "−1", "to_charge": "−2", "above_valence_edge_in_hse06_ev": 4.31, "below_conduction_edge_in_hse06_ev": 0.75}, {"from_charge": "−2", "to_charge": "−1", "above_valence_edge_in_hse06_ev": 2.0, "below_conduction_edge_in_hse06_ev": 3.06}], "u_by_charge_in_hse06_ev": {"−1": -1.25}, "gained_by_the_glass_itself_in_hse06_ev": 0.08, "gained_by_the_glass_itself_in_r2scan_ev": 0.05, "states_in_hse06": [{"charge": "+2", "unpaired_electrons": 0, "carriers": "on or beside the defect", "lowest_of_the_charges_tried_at_fermi_levels": "below 3.71 eV", "formation_energy_in_r2scan_ev": 3.14, "correction_included_in_hse06_ev": 0.61, "bonds_of_the_added_Si": "O at 1.65, O at 1.69, Al at 2.55, Zr at 2.62 Å", "new_bonds_between_anions": ["O42–Si110 at 1.65 Å", "O76–Si110 at 1.69 Å"], "unpaired_electrons_tried_in_either_method": [0, 2], "starts": {"HSE06": 2, "r²SCAN": 13}, "largest_force_ev_per_angstrom": 0.046, "relaxed_positions_of_atoms_that_moved_over_0.15_angstrom": {"Al2": [0.26, 9.62, 8.79], "Al4": [3.11, 5.68, 9.86], "Al5": [2.47, 5.91, 5.49], "Al6": [3.7, 1.62, 3.8], "Al7": [2.43, 8.3, 6.86], "Al8": [2.99, 9.54, 4.24], "Al9": [5.07, 5.03, 1.4], "Al11": [7.92, 6.17, 1.63], "Al12": [6.16, 11.03, 4.54], "Al13": [10.14, 7.4, 6.21], "Al14": [9.11, 4.67, 7.3], "Al15": [2.7, 8.86, 10.03], "Al16": [0.36, 9.78, 2.68], "Al17": [6.31, 0.39, 9.97], "Al19": [8.17, 9.16, 10.52], "O21": [3.64, 7.35, 5.95], "O22": [1.43, 4.54, 6.03], "O23": [5.06, 3.08, 7.51], "O24": [5.12, 3.86, 10.7], "O25": [7.43, 2.93, 1.75], "O27": [0.04, 1.62, 9.34], "O28": [7.72, 8.36, 8.79], "O29": [3.04, 11.0, 3.3], "O30": [8.94, 4.9, 0.54], "O31": [9.69, 9.85, 9.78], "O32": [1.18, 7.15, 6.31], "O33": [3.76, 7.31, 9.84], "O34": [7.7, 10.89, 10.89], "O37": [7.95, 11.09, 4.27], "O38": [4.07, 8.26, 3.57], "O39": [10.01, 4.6, 8.82], "O40": [3.65, 9.21, 1.01], "O41": [9.06, 2.38, 0.03], "O42": [1.45, 5.9, 9.39], "O43": [9.98, 9.11, 6.79], "O44": [9.36, 4.97, 5.54], "O46": [3.26, 2.22, 2.07], "O47": [9.98, 1.33, 2.2], "O50": [5.67, 8.78, 7.04], "O51": [0.83, 3.58, 0.94], "O52": [8.71, 7.35, 0.52], "O55": [9.33, 2.9, 6.92], "O56": [4.89, 0.65, 0.11], "O58": [7.27, 7.53, 2.72], "O59": [3.18, 5.12, 1.05], "O60": [1.78, 10.36, 9.8], "O62": [6.62, 6.22, 5.33], "O63": [6.57, 2.04, 9.25], "O64": [6.62, 5.52, 0.63], "O65": [1.3, 2.53, 7.6], "O66": [3.79, 1.31, 5.61], "O68": [6.36, -2.09, 10.53], "O69": [6.44, 0.52, 6.19], "O70": [7.39, 8.91, 5.48], "O71": [0.32, 4.1, 3.34], "O72": [3.46, 1.13, 8.04], "O73": [9.43, 9.45, 1.92], "O74": [2.53, 2.91, 4.37], "O75": [3.41, 9.1, 8.18], "O76": [1.59, 7.65, 0.51], "O77": [9.17, 6.52, 7.42], "O78": [4.73, 6.74, 1.88], "O81": [5.65, 6.27, 8.24], "O82": [6.27, 9.71, 3.3], "O84": [7.49, 4.32, 8.13], "O86": [3.04, 4.15, 8.96], "O87": [5.91, 10.46, 8.66], "O89": [5.55, 1.55, 3.68], "Zr91": [10.63, 3.43, 5.1], "Zr92": [9.74, 0.7, 10.87], "Zr93": [5.74, 4.94, 6.79], "Zr94": [4.54, -0.18, 6.9], "Zr97": [7.64, 9.76, 7.28], "Zr98": [5.45, 8.09, 8.92], "Zr99": [9.55, 3.34, 1.92], "Zr100": [2.2, 3.88, 2.51], "Zr102": [8.83, 6.41, 9.45], "Zr104": [5.5, 8.02, 5.16], "Zr105": [7.22, 3.75, 10.43], "Zr106": [4.34, 2.54, 9.45], "Zr107": [0.92, 3.71, 9.52], "Zr108": [6.7, 3.24, 3.58], "Zr109": [3.02, 3.01, 6.46], "Si110": [0.62, 7.28, 9.74]}}, {"charge": "+1", "unpaired_electrons": 1, "carriers": "some trapped elsewhere in the film", "formation_energy_in_r2scan_ev": 6.06, "correction_included_in_hse06_ev": 0.2, "bonds_of_the_added_Si": "O at 1.65, O at 1.71, Al at 2.59, Zr at 2.64 Å", "new_bonds_between_anions": ["O42–Si110 at 1.65 Å", "O76–Si110 at 1.71 Å"], "atoms_with_most_spin": [{"atom": "Zr102", "spin": 0.42, "from_the_added_atom_angstrom": 2.6, "bonds": "O at 2.03, O at 2.09, O at 2.22, O at 2.33, O at 2.36, Si at 2.64, O at 2.84 Å"}, {"atom": "Zr105", "spin": 0.31, "from_the_added_atom_angstrom": 5.1, "bonds": "O at 2.09, O at 2.11, O at 2.20, O at 2.22, O at 2.25, O at 2.26, O at 2.38 Å"}], "other_minima": [{"uncorrected_energy_over_this_in_hse06_ev": 0.63, "unpaired_electrons": 1, "carriers": "on or beside the defect"}, {"uncorrected_energy_over_this_in_hse06_ev": 1.25, "unpaired_electrons": 1, "carriers": "on or beside the defect"}], "unpaired_electrons_tried_in_either_method": [1, 3], "starts": {"HSE06": 3, "r²SCAN": 23}, "largest_force_ev_per_angstrom": 0.026, "relaxed_positions_of_atoms_that_moved_over_0.15_angstrom": {"Al2": [0.26, 9.58, 8.82], "Al4": [3.08, 5.63, 9.86], "Al5": [2.45, 5.89, 5.49], "Al6": [3.72, 1.6, 3.79], "Al7": [2.41, 8.28, 6.88], "Al9": [5.11, 5.04, 1.35], "Al11": [7.97, 6.18, 1.68], "Al12": [6.16, 11.03, 4.53], "Al14": [9.11, 4.65, 7.31], "Al15": [2.68, 8.81, 10.03], "Al17": [6.33, 0.42, 9.96], "Al19": [8.15, 9.16, 10.48], "O21": [3.62, 7.34, 5.97], "O22": [1.43, 4.52, 6.04], "O23": [5.03, 3.06, 7.49], "O24": [5.16, 3.95, 10.6], "O25": [7.44, 2.95, 1.73], "O27": [0.05, 1.58, 9.34], "O28": [7.69, 8.39, 8.78], "O29": [3.04, 10.99, 3.3], "O30": [9.06, 4.95, 0.71], "O31": [9.69, 9.85, 9.8], "O32": [1.16, 7.13, 6.31], "O33": [3.74, 7.26, 9.8], "O37": [7.97, 11.07, 4.32], "O38": [4.09, 8.24, 3.56], "O39": [9.95, 4.52, 8.85], "O40": [3.64, 9.18, 1.0], "O41": [9.11, 2.39, 0.04], "O42": [1.41, 5.85, 9.42], "O44": [9.36, 4.95, 5.55], "O46": [3.27, 2.2, 2.07], "O47": [9.99, 1.29, 2.22], "O50": [5.64, 8.78, 7.04], "O51": [0.86, 3.54, 0.96], "O52": [8.67, 7.39, 0.55], "O55": [9.34, 2.87, 6.9], "O56": [4.91, 0.66, 0.11], "O58": [7.25, 7.54, 2.75], "O59": [3.18, 5.11, 1.05], "O60": [1.78, 10.34, 9.81], "O62": [6.6, 6.21, 5.35], "O63": [6.59, 2.05, 9.22], "O64": [6.68, 5.56, 0.64], "O65": [1.29, 2.5, 7.6], "O66": [3.77, 1.28, 5.61], "O68": [6.33, -2.09, 10.51], "O69": [6.42, 0.5, 6.17], "O70": [7.34, 8.89, 5.46], "O71": [0.34, 4.08, 3.36], "O72": [3.46, 1.12, 8.04], "O73": [9.44, 9.46, 1.95], "O74": [2.56, 2.91, 4.37], "O75": [3.42, 9.08, 8.19], "O76": [1.58, 7.61, 0.52], "O77": [9.17, 6.49, 7.44], "O78": [4.73, 6.74, 1.84], "O80": [2.43, 1.96, 10.15], "O81": [5.72, 6.28, 8.23], "O82": [6.3, 9.78, 3.22], "O84": [7.45, 4.24, 8.01], "O86": [3.01, 4.11, 8.95], "O87": [5.9, 10.47, 8.65], "O88": [2.04, 9.7, 5.81], "O89": [5.55, 1.54, 3.68], "Zr91": [10.62, 3.41, 5.11], "Zr92": [9.75, 0.69, 10.89], "Zr93": [5.74, 4.91, 6.79], "Zr94": [4.53, -0.19, 6.9], "Zr97": [7.62, 9.76, 7.25], "Zr98": [5.43, 8.09, 8.91], "Zr99": [9.55, 3.33, 1.94], "Zr100": [2.23, 3.86, 2.52], "Zr102": [8.72, 6.39, 9.48], "Zr104": [5.48, 7.99, 5.18], "Zr105": [7.34, 3.85, 10.35], "Zr106": [4.36, 2.55, 9.46], "Zr107": [0.87, 3.68, 9.55], "Zr109": [3.02, 2.99, 6.47], "Si110": [0.54, 7.21, 9.79]}}, {"charge": "0", "unpaired_electrons": 0, "carriers": "on or beside the defect", "lowest_of_the_charges_tried_at_fermi_levels": "above 3.71 eV and below 3.75 eV", "formation_energy_in_r2scan_ev": 9.23, "bonds_of_the_added_Si": "O at 1.70, Al at 2.29, Al at 2.38, Al at 2.40 Å", "new_bonds_between_anions": ["O42–Si110 at 1.70 Å"], "other_minima": [{"uncorrected_energy_over_this_in_hse06_ev": 0.17, "unpaired_electrons": 0}], "unpaired_electrons_tried_in_either_method": [0, 2], "starts": {"HSE06": 2, "r²SCAN": 26}, "largest_force_ev_per_angstrom": 0.032, "relaxed_positions_of_atoms_that_moved_over_0.15_angstrom": {"Al2": [-0.2, 9.43, 8.54], "Al4": [3.06, 5.59, 9.74], "Al5": [2.43, 5.82, 5.42], "Al6": [3.76, 1.64, 3.77], "Al7": [2.09, 8.16, 6.63], "Al9": [5.04, 5.11, 1.21], "Al15": [3.05, 9.23, 10.06], "Al19": [8.13, 9.13, 10.32], "O21": [3.45, 7.32, 5.95], "O22": [1.4, 4.43, 6.02], "O24": [5.17, 3.98, 10.54], "O25": [7.44, 3.0, 1.75], "O27": [0.07, 1.55, 9.39], "O28": [7.67, 8.77, 8.58], "O29": [3.11, 11.01, 3.32], "O30": [9.14, 4.94, 0.7], "O31": [9.69, 9.9, 9.81], "O32": [0.98, 7.0, 5.9], "O33": [4.36, 6.65, 9.49], "O36": [5.13, 4.31, 2.8], "O39": [10.14, 4.52, 9.06], "O40": [3.65, 9.18, 1.18], "O41": [9.13, 2.38, 0.1], "O42": [1.46, 6.21, 9.23], "O46": [3.27, 2.23, 2.05], "O51": [0.82, 3.51, 1.03], "O53": [2.47, 5.76, 3.62], "O56": [4.92, 0.68, 0.06], "O59": [3.12, 5.02, 0.92], "O62": [6.48, 5.99, 4.95], "O63": [6.66, 2.23, 9.41], "O64": [6.72, 5.54, 0.66], "O65": [1.28, 2.43, 7.62], "O66": [3.77, 1.29, 5.58], "O68": [6.39, -2.17, 10.48], "O71": [0.35, 3.99, 3.46], "O74": [2.73, 3.0, 4.35], "O75": [4.21, 9.49, 8.82], "O76": [0.93, 6.76, 1.16], "O78": [4.59, 6.77, 1.66], "O81": [5.9, 6.71, 7.25], "O84": [7.42, 4.39, 8.16], "O85": [3.89, 4.81, 6.03], "O86": [2.89, 4.08, 8.87], "O87": [6.19, 11.18, 8.4], "O89": [5.59, 1.62, 3.6], "Zr91": [10.41, 3.56, 5.22], "Zr92": [9.73, 0.65, 10.95], "Zr94": [4.65, -0.08, 6.9], "Zr96": [2.63, 7.16, 2.19], "Zr98": [5.62, 8.02, 8.82], "Zr100": [2.24, 3.9, 2.53], "Zr102": [10.27, 6.38, 10.14], "Zr105": [7.34, 3.92, 10.41], "Zr107": [0.95, 3.44, 9.64], "Zr108": [6.63, 3.39, 3.52], "Zr109": [3.0, 2.97, 6.46], "Si110": [1.59, 7.87, 8.94]}}, {"charge": "−1", "unpaired_electrons": 1, "carriers": "on or beside the defect", "formation_energy_in_r2scan_ev": 12.76, "correction_included_in_hse06_ev": -0.01, "bonds_of_the_added_Si": "Al at 2.30, Al at 2.33, Al at 2.35, Zr at 2.75 Å", "atoms_with_most_spin": [{"atom": "Si110", "spin": 0.54}], "unpaired_electrons_tried_in_either_method": [1], "starts": {"HSE06": 1, "r²SCAN": 23}, "largest_force_ev_per_angstrom": 0.023, "relaxed_positions_of_atoms_that_moved_over_0.15_angstrom": {"Al4": [2.96, 5.43, 9.7], "Al5": [2.43, 5.82, 5.37], "Al6": [3.75, 1.62, 3.79], "Al7": [2.07, 8.14, 6.57], "Al9": [5.1, 5.08, 1.15], "Al15": [2.94, 9.27, 10.02], "O21": [3.43, 7.3, 5.9], "O22": [1.42, 4.49, 6.06], "O24": [5.31, 3.96, 10.5], "O29": [3.11, 11.0, 3.27], "O30": [9.37, 5.02, 0.96], "O31": [9.67, 9.81, 9.79], "O32": [0.96, 7.03, 5.78], "O33": [4.17, 6.7, 9.57], "O35": [8.73, 0.63, 7.34], "O36": [5.19, 4.29, 2.75], "O39": [9.48, 4.58, 9.26], "O42": [1.19, 5.26, 9.56], "O44": [9.2, 5.16, 5.75], "O46": [3.34, 2.26, 2.07], "O48": [10.66, 1.28, 5.47], "O53": [2.5, 5.78, 3.58], "O59": [3.21, 4.94, 0.93], "O60": [2.07, 10.74, 10.05], "O62": [6.47, 6.07, 5.01], "O63": [6.85, 2.25, 9.39], "O64": [6.83, 5.51, 0.61], "O66": [3.73, 1.29, 5.59], "O71": [0.34, 4.12, 3.56], "O74": [2.64, 2.95, 4.34], "O75": [4.11, 9.49, 8.77], "O76": [1.05, 6.87, 1.07], "O80": [2.4, 2.26, 10.13], "O81": [5.72, 6.68, 7.28], "O86": [3.38, 4.18, 8.51], "O87": [6.16, 11.19, 8.41], "O89": [5.58, 1.57, 3.59], "Zr90": [3.04, 0.52, 1.04], "Zr91": [10.46, 3.55, 5.28], "Zr98": [5.48, 7.98, 8.83], "Zr100": [2.29, 3.92, 2.57], "Zr102": [10.28, 6.43, 10.08], "Zr105": [7.54, 3.98, 10.34], "Zr108": [6.66, 3.32, 3.45], "Zr109": [2.97, 3.0, 6.52], "Si110": [1.52, 7.9, 8.83]}}, {"charge": "−2", "unpaired_electrons": 0, "lowest_of_the_charges_tried_at_fermi_levels": "above 3.75 eV", "formation_energy_in_r2scan_ev": 15.15, "correction_included_in_hse06_ev": 0.18, "bonds_of_the_added_Si": "Al at 2.29, Al at 2.33, Al at 2.35, Al at 2.61, Zr at 2.71 Å", "unpaired_electrons_tried_in_either_method": [0], "starts": {"HSE06": 1, "r²SCAN": 14}, "largest_force_ev_per_angstrom": 0.032, "relaxed_positions_of_atoms_that_moved_over_0.15_angstrom": {"Al2": [0.02, 9.46, 8.54], "Al3": [1.68, 12.08, 8.93], "Al4": [2.85, 5.59, 9.61], "Al5": [2.42, 5.85, 5.35], "Al6": [3.74, 1.64, 3.78], "Al7": [2.09, 8.14, 6.61], "Al9": [5.06, 5.21, 0.94], "Al15": [2.91, 9.32, 9.99], "O21": [3.43, 7.32, 5.87], "O22": [1.43, 4.51, 6.05], "O24": [5.35, 3.95, 10.47], "O29": [3.09, 11.02, 3.27], "O30": [9.38, 4.97, 0.97], "O32": [0.98, 7.05, 5.78], "O33": [4.42, 6.51, 9.7], "O35": [8.72, 0.63, 7.31], "O36": [5.14, 4.35, 2.61], "O39": [9.42, 4.54, 9.25], "O40": [3.63, 9.18, 1.1], "O42": [1.12, 5.1, 9.66], "O44": [9.21, 5.14, 5.74], "O46": [3.35, 2.27, 2.05], "O53": [2.49, 5.8, 3.56], "O59": [3.15, 5.02, 0.88], "O60": [2.07, 10.8, 10.05], "O62": [6.47, 6.08, 4.99], "O63": [6.91, 2.26, 9.35], "O64": [6.86, 5.53, 0.58], "O66": [3.72, 1.31, 5.58], "O68": [6.4, -2.26, 10.46], "O71": [0.33, 4.15, 3.57], "O74": [2.64, 2.97, 4.32], "O75": [4.19, 9.52, 8.84], "O76": [1.02, 6.89, 1.07], "O77": [9.56, 6.54, 7.77], "O78": [4.68, 6.78, 1.69], "O80": [2.37, 2.3, 10.11], "O81": [5.69, 6.7, 7.25], "O86": [3.34, 4.25, 8.48], "O87": [6.17, 11.2, 8.39], "O89": [5.57, 1.61, 3.57], "Zr90": [3.05, 0.53, 1.04], "Zr91": [10.48, 3.54, 5.28], "Zr98": [5.5, 7.97, 8.85], "Zr100": [2.3, 3.95, 2.53], "Zr102": [10.32, 6.4, 10.01], "Zr105": [7.54, 3.98, 10.34], "Zr108": [6.58, 3.42, 3.38], "Zr109": [2.96, 3.02, 6.5], "Si110": [1.64, 7.78, 8.87]}}]}